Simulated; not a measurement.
{"formula": "BaCrO4", "space_group": "Pnma", "property": "the gap and the moments in HISS, a hybrid with two range separations", "method": {"name": "a middle-range hybrid, starting from the crystal as relaxed in r²SCAN", "program": "dft", "run_in": "HISS", "in_general": "HISS has exact exchange only at middle range (Lucero et al., 2012). Spin–orbit coupling and zero-point motion are left out. Allowing for those, in our tests it usually beat HSE06 in main-group semiconductors above 1.5 eV (tetrahedral ones mostly within 0.3), copper and silver halides, and wide-gap ionic crystals, though there it stays too narrow. Narrower gaps were too wide, and transition-metal oxides' by up to 3 eV. The DFT code gives the levels and the moments, and our own scripts find the band edges among them.", "caveats": ["The authors of HISS fitted its three parameters partly to the band gaps of a small set of solids, and this crystal may have been among them."]}, "notes": ["The DFT code calculated the crystal as relaxed in r²SCAN, with no atom moved, in HISS, which has exact exchange only at middle range, on PBE: at most 36%, where two electrons are 0.8 Å apart, and none where they meet or are far apart."], "values": {"band_gap_by_HISS_in_eV": 5.02, "excess_of_the_least_direct_gap_over_the_band_gap_by_HISS_in_eV": 0.01}, "structure": {"cell": {"a": 9.102, "b": 5.534, "c": 7.337}, "sites": [["Ba", "4c", 0.1836, 0.25, 0.1556], ["Cr", "4c", 0.058, 0.25, 0.6939], ["O", "4c", 0.1822, 0.25, 0.5334], ["O", "4c", 0.3907, 0.25, 0.8856], ["O", "8d", 0.0816, 0.0091, 0.8222]], "relaxed_in": "r²SCAN", "starting_structure": "a calculated one from the Materials Project"}, "notes_on_the_results": {"notes": ["Band gap (HISS): 5.02 eV, indirect, from the zone-boundary point k = (0.5, 0, 0.5) to Γ. The least direct gap is 5.03 eV, at Γ. r²SCAN's own gap is 3.24 eV, and its least direct gap is 3.26 eV. Here k is in the reciprocal axes of the conventional cell."]}, "run_times": {"this_calculation": ["HISS single point with band energies (24 atoms, 18 k-points, bands at 6 k-points): 2.8 min on 16 vCPUs (Intel Xeon)."]}}